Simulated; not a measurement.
{"formula": "BaMg3Rh", "space_group": "Pm-3m", "property": "Bader charges", "method": {"name": "r²SCAN, with Bader's analysis of the density", "program": "our DFT code", "known_error": "In our tests on over 100 crystals, our DFT code's and VASP's mean charges of an element differed by 0.01 e in the median, and by about 0.3 e at most, in perchlorates, where our DFT code's match a calculation with all the electrons."}, "notes": ["A Bader charge is not an oxidation state: in a salt it's usually smaller, and in an alloy it also counts how the atoms share the space.", "Our own script averages the atoms' charges, and gives any maximum of the density on a bond between two like atoms of a non-metal or metalloid to those atoms.", "Electrons between the atoms, as in an electride, count as an atom's unless the density has a maximum there."], "values": {"mean_charges_e": {"Ba": 1.06, "Mg": 1.15, "Rh": -4.51}, "mean_basin_volumes_Å3": {"Ba": 32.3, "Mg": 12.6, "Rh": 64.7}}, "structure": {"cell": {"a": 5.13}, "sites": [["Ba", "1a", 0, 0, 0], ["Mg", "3c", 0, 0.5, 0.5], ["Rh", "1b", 0.5, 0.5, 0.5]], "relaxed_in": "r²SCAN", "starting_structure": "a calculated one from the Alexandria database"}, "ground_state": {"method": "r²SCAN", "program": "our DFT code", "energy_above_hull_meV_per_atom": 10, "magnetic_order": "none"}, "run_times": {"this_property": ["Our DFT code, r²SCAN single point with Bader charges (5 atoms, 686 k-points): 9 s on 4 vCPUs (AMD EPYC)."]}}